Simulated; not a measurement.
{"series": "Loss of NH2 from Hf(NH2)3Z as a radical, in the gas", "what_changes": "the ligand Z, which stays", "about": "These values are gathered from the members' own records, and the series may have further members that aren't given here. A pair of members is compared in the methods that have both. The methods disagree on it if two put it in opposite orders, each by more than any stated margin, and it's otherwise too close to tell if one is within that margin. Signs are counted likewise. A percentage is null where the mean size is within the margin. Agreement between methods doesn't show that they're right.", "quantities": [{"quantity": "the reaction's enthalpy at 298 K, in kJ/mol", "methods_and_checks": ["Single points, in Gaussian bases, on PBE0-D3(BJ) structures, with shared vibrational and spin–orbit terms. CCSD(T) is in a triple-zeta basis, with MP2's correction to quadruple zeta. A member may never have been made. The check that follows covers only the members that are marked as within it. On 30 measured transition metals' bond enthalpies (nearly all to F, Cl or methyl, and none of them to Zr or Hf), ωB97M-V is off by a mean of 18 kJ/mol (4.8%), and passes the marks that were set beforehand."], "members": [{"member": "HfCp(NH2)3 (Z = Cp)", "ωB97M-V": 428.7, "PBE0-D3(BJ)": 410.2, "r²SCAN-D4": 405.9, "ωB97M(2)": 429.6, "CCSD(T)": 425.8}, {"member": "Hf(MeCp)(NH2)3 (Z = MeCp, methylcyclopentadienyl)", "ωB97M-V": 428.3, "PBE0-D3(BJ)": 410.0, "r²SCAN-D4": 406.1, "ωB97M(2)": 429.8, "CCSD(T)": 425.7}, {"member": "HfCl(NH2)3 (Z = Cl)", "ωB97M-V": 447.3, "PBE0-D3(BJ)": 431.2, "r²SCAN-D4": 425.1, "ωB97M(2)": 447.8, "CCSD(T)": 444.4}, {"member": "Hf(NH2)4 (Z = NH2, amido)", "ωB97M-V": 444.5, "PBE0-D3(BJ)": 424.6, "r²SCAN-D4": 418.1, "ωB97M(2)": 443.8, "CCSD(T)": 439.9}, {"member": "Hf(NH2)3(NMe2) (Z = NMe2, dimethylamido)", "note": "In PBE0-D3(BJ), Hf(NH2)3(NMe2) keeps 1 stray imaginary mode, of up to 50i cm⁻¹, which pushing the atoms that way didn't remove.", "ωB97M-V": 444.0, "PBE0-D3(BJ)": 423.5, "r²SCAN-D4": 416.9, "ωB97M(2)": 442.8, "CCSD(T)": 438.4}], "agreement": {"margin": 4.0, "all methods": {"on_each_member's_sign": {"agree": 5, "disagree": 0}, "on_each_pair's_order": {"agree": 6, "disagree": 0, "too_close_to_tell": 4}}, "PBE0-D3(BJ) against ωB97M-V": {"on_each_member's_sign": {"agree": 5, "disagree": 0}, "on_each_pair's_order": {"agree": 6, "disagree": 0, "too_close_to_tell": 4}, "mean_difference": -18.7, "mean_absolute_difference_as_percent_of_the_mean_size": 4.3, "mean_absolute_difference_in_changes_between_members_as_percent_of_their_mean_size": 19.3}, "r²SCAN-D4 against ωB97M-V": {"on_each_member's_sign": {"agree": 5, "disagree": 0}, "on_each_pair's_order": {"agree": 6, "disagree": 0, "too_close_to_tell": 4}, "mean_difference": -24.1, "mean_absolute_difference_as_percent_of_the_mean_size": 5.5, "mean_absolute_difference_in_changes_between_members_as_percent_of_their_mean_size": 26.0}, "ωB97M(2) against ωB97M-V": {"on_each_member's_sign": {"agree": 5, "disagree": 0}, "on_each_pair's_order": {"agree": 6, "disagree": 0, "too_close_to_tell": 4}, "mean_difference": 0.2, "mean_absolute_difference_as_percent_of_the_mean_size": 0.2, "mean_absolute_difference_in_changes_between_members_as_percent_of_their_mean_size": 13.0}, "CCSD(T) against ωB97M-V": {"on_each_member's_sign": {"agree": 5, "disagree": 0}, "on_each_pair's_order": {"agree": 6, "disagree": 0, "too_close_to_tell": 4}, "mean_difference": -3.72, "mean_absolute_difference_as_percent_of_the_mean_size": 0.8, "mean_absolute_difference_in_changes_between_members_as_percent_of_their_mean_size": 14.3}}}, {"quantity": "the length of the bond that breaks, in Å", "methods_and_checks": ["Relaxed in PBE0-D3(BJ), in the DFT code. On 33 measured gas-phase bond lengths, PBE0-D3(BJ) is off by a mean of 0.009 Å (0.5%), and passes the marks that were set beforehand."], "members": [{"member": "HfCp(NH2)3 (Z = Cp)", "PBE0-D3(BJ)": 2.04}, {"member": "Hf(MeCp)(NH2)3 (Z = MeCp, methylcyclopentadienyl)", "PBE0-D3(BJ)": 2.04}, {"member": "HfCl(NH2)3 (Z = Cl)", "PBE0-D3(BJ)": 2.012}, {"member": "Hf(NH2)4 (Z = NH2, amido)", "PBE0-D3(BJ)": 2.033}, {"member": "Hf(NH2)3(NMe2) (Z = NMe2, dimethylamido)", "PBE0-D3(BJ)": 2.041}]}]}